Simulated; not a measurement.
{"formula": "GdCrOS2", "space_group": "C2/m", "property": "Bader charges", "method": {"name": "r²SCAN, with Bader's analysis of the density", "program": "our DFT code", "known_error": "In our tests on over 100 crystals, our DFT code's and VASP's mean charges of an element differed by 0.01 e in the median, and by about 0.3 e at most, in perchlorates, where our DFT code's match a calculation with all the electrons."}, "notes": ["Sites are numbered by element in the order of the structure's list, and are given only where an element's atoms differ by 0.05 e or more.", "A Bader charge is not an oxidation state: in a salt it's usually smaller, and in an alloy it also counts how the atoms share the space.", "Our own script averages the atoms' charges, and gives any maximum of the density on a bond between two like atoms of a non-metal or metalloid to those atoms.", "The remaining notes are on the crystal's structure and ground state.", "r²SCAN can choose the wrong magnetic order, or give one to a crystal that really has none."], "caution": "The crystal's structure or ground state is in some doubt; see the notes after the results.", "structure": {"cell": {"a": 11.404, "b": 3.627, "c": 7.818, "beta": 90.58}, "sites": [["Gd", "4i", 0.2353, 0, 0.2955], ["Cr", "2a", 0, 0, 0], ["Cr", "2d", 0, 0.5, 0.5], ["O", "4i", 0.333, 0, 0.5619], ["S", "4i", 0.0473, 0, 0.6993], ["S", "4i", 0.3616, 0, 0.9687]], "relaxed_in": "r²SCAN", "starting_structure": "a calculated one, made by putting other elements into a structure from the Materials Project or the Crystallography Open Database and relaxing it with the learned potential PET-OMat"}, "values": {"mean_charges_e": {"Gd": 2.05, "Cr": 1.48, "O": -1.33, "S": -1.11}, "charges_of_unlike_sites_e": {"Cr1": 1.39, "Cr2": 1.57}, "mean_basin_volumes_Å3": {"Gd": 15.0, "Cr": 9.3, "O": 11.8, "S": 22.4}}, "ground_state": {"method": "r²SCAN", "program": "our DFT code", "energy_above_hull_meV_per_atom": 1, "magnetic_order": "antiferromagnetic"}, "notes_on_the_results": {"notes": ["The remaining notes are on the crystal's structure and ground state.", "Without a U, the gap in r²SCAN of a compound with moments on an open d shell can be several times too narrow."]}, "run_times": {"this_property": ["Our DFT code, r²SCAN single point with Bader charges (20 atoms, 120 k-points, spin-polarised): 86 s on 16 vCPUs (Intel Xeon)."]}}